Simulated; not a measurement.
{"formula": "SrPdZn2Ge", "space_group": "Imm2", "property": "Bader charges", "method": {"name": "r²SCAN, with Bader's analysis of the density", "program": "our DFT code", "known_error": "In our tests on over 100 crystals, our DFT code's and VASP's mean charges of an element differed by 0.01 e in the median, and by about 0.3 e at most, in perchlorates, where our DFT code's match a calculation with all the electrons."}, "notes": ["Sites are numbered by element in the order of the structure's list, and are given only where an element's atoms differ by 0.05 e or more.", "A Bader charge is not an oxidation state: in a salt it's usually smaller, and in an alloy it also counts how the atoms share the space.", "Our own script averages the atoms' charges, and gives any maximum of the density on a bond between two like atoms of a non-metal or metalloid to those atoms.", "Electrons between the atoms, as in an electride, count as an atom's unless the density has a maximum there."], "values": {"mean_charges_e": {"Sr": 1.4, "Pd": -0.71, "Zn": -0.07, "Ge": -0.55}, "charges_of_unlike_sites_e": {"Zn1": -0.1, "Zn2": -0.05}, "mean_basin_volumes_Å3": {"Sr": 18.8, "Pd": 22.5, "Zn": 17.8, "Ge": 22.6}}, "structure": {"cell": {"a": 4.378, "b": 4.478, "c": 10.152}, "sites": [["Sr", "2a", 0, 0, 0], ["Pd", "2b", 0, 0.5, 0.2596], ["Zn", "2a", 0, 0, 0.6273], ["Zn", "2b", 0, 0.5, 0.7498], ["Ge", "2a", 0, 0, 0.3744]], "relaxed_in": "r²SCAN", "starting_structure": "a calculated one from the Alexandria database"}, "ground_state": {"method": "r²SCAN", "program": "our DFT code", "energy_above_hull_meV_per_atom": 114, "magnetic_order": "none"}, "run_times": {"this_property": ["Our DFT code, r²SCAN single point with Bader charges (5 atoms, 864 k-points): 26 s on 4 vCPUs (AMD EPYC)."]}}